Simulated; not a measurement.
{"material": "amorphous Ta₂Zr₂O₉ on Ge", "family": "amorphous insulators on silicon, germanium and other cubic channels", "design": {"channel": "Ge", "host": "Ta", "guest": "Zr", "share": 0.5, "nitrogen": 0}, "what": "one cell of amorphous Ta₂Zr₂O₉", "formula": "Ta16Zr16O72", "method": "Quenched from the melt with the learned potential PET-MAD, which also gave the vibrations, and relaxed with its cell in r²SCAN (our DFT code). The gap with vibrations is from one snapshot, so its difference from the gap at rest is noisy. A gap is at Γ. It passes over one filled level for every 20 anions, and up to as many empty ones that are spread over fewer than ten atoms. The optical permittivity is from r²SCAN in VASP.", "check_against_measurements": {"summary": "This method failed its check, against internal photoemission from one group on 12 channels and photoemission from seven groups on silicon. Between channels, a change in the insulator's conduction edge over the channel's valence edge was 0.68 eV off (root mean square), where 0.5 was allowed and predicting no change gives 0.70. A change of insulator was 0.69 eV off for electrons, against 0.64, and 0.87 for holes, against 0.92. Without silica, both were about twice as far off as predicting no change. Against internal photoemission, the conduction edges of insulators other than silica lay 0.5 eV too low on silicon, on average, and 0.5 eV too high on germanium. Barriers for holes were 0.7 eV too high on average, and Al₂O₃'s and HfO₂'s on silicon 0.9 to 2.3 eV too high. Nine of the alloy channels weren't compared, SiGe among them. The channel's gap, which the barrier for electrons subtracts, is unchecked, as are the density, the permittivity and the bonds.", "properties": {}}, "caveats": ["By our own rule, a cell is partly crystallised if its cations' strongest Bragg peak is over half a perfect crystal's. Glassy ones have 0.15 to 0.4 of it, and some lie between.", "The hybrid's gaps of these glasses can miss those of real films by about 2 eV either way. Silica's is 9.9 eV against a measured 8.9 (Afanas'ev and Stesmans, 2000)."], "quench_ps": 13.8, "partly_crystallised": false, "density_g_cm3": 6.256, "optical_permittivity_zz": 4.072, "gap_ev": {"r2scan": 4.153, "hse06": 5.216, "dielectric_dependent_pbe0": 5.942, "dielectric_dependent_pbe0_with_vibrations": 5.658}, "cations": {"Ta": {"anions_around": 5.312, "median_bond_angstrom": 1.92}, "Zr": {"anions_around": 6.5, "median_bond_angstrom": 2.142}}, "largest_force_left_ev_angstrom": 0.04, "structure_from_learned_potential": {"lattice_angstrom": [[11.361, 0.0, 0.0], [0.0, 11.361, 0.0], [0.0, 0.0, 11.361]], "sites_fractional": [["O", 0.0735, 0.1114, 0.4922], ["Ta", 0.3449, 0.1174, 0.3015], ["Zr", 0.2982, 0.5473, 0.7709], ["Ta", 0.0383, 0.6826, 0.3402], ["O", 0.3814, 0.7202, 0.357], ["O", 0.1247, 0.1677, 0.2606], ["O", 0.1415, 0.6762, 0.0626], ["Ta", 0.6661, 0.5475, 0.3238], ["Ta", 0.3654, 0.8378, 0.4709], ["O", 0.4907, 0.8168, 0.854], ["O", 0.8011, 0.008, 0.7066], ["O", 0.2913, 0.2578, 0.3659], ["Ta", 0.558, 0.7009, 0.7144], ["Zr", 0.3419, 0.0805, 0.0107], ["O", 0.8448, 0.4693, 0.6738], ["O", 0.7688, 0.9784, 0.055], ["O", 0.4863, 0.4234, 0.0492], ["O", 0.5174, 0.8849, 0.361], ["Zr", 0.8588, 0.3569, 0.8362], ["O", 0.6441, 0.0063, 0.8851], ["Zr", 0.8979, 0.8895, 0.1561], ["Ta", 0.6949, 0.1158, 0.767], ["O", 0.9841, 0.9384, 0.3279], ["O", 0.579, 0.8485, 0.1185], ["O", 0.549, 0.37, 0.7089], ["O", 0.7534, 0.5113, 0.1886], ["O", 0.2549, 0.4322, 0.1776], ["O", 0.0132, 0.6508, 0.504], ["O", 0.1631, 0.3548, 0.985], ["Ta", 0.4957, 0.7571, 0.2292], ["O", 0.1598, 0.7788, 0.292], ["O", 0.2276, 0.9267, 0.6951], ["Zr", 0.148, 0.3636, 0.3248], ["O", 0.5255, 0.4776, 0.3913], ["O", 0.7681, 0.2639, 0.7074], ["O", 0.7481, 0.4654, 0.9061], ["O", 0.3575, 0.2471, 0.9132], ["Ta", 0.3425, 0.8849, 0.8211], ["O", 0.6502, 0.7136, 0.3393], ["O", 0.2487, 0.4875, 0.4148], ["O", 0.8231, 0.7644, 0.0278], ["O", 0.6564, 0.2892, 0.4676], ["Zr", 0.6675, 0.839, 0.9633], ["O", 0.0411, 0.3788, 0.468], ["O", 0.1427, 0.5704, 0.6786], ["O", 0.6954, 0.1898, 0.197], ["Ta", 0.9934, 0.095, 0.3437], ["O", 0.6636, 0.0332, 0.4749], ["O", 0.2273, 0.7759, 0.5227], ["Ta", 0.3884, 0.4566, 0.4867], ["O", 0.6978, 0.7793, 0.7691], ["O", 0.2734, 0.376, 0.7562], ["Zr", 0.1465, 0.258, 0.8269], ["O", 0.3183, 0.9939, 0.4249], ["O", 0.505, 0.1354, 0.3238], ["O", 0.4692, 0.8067, 0.6072], ["O", 0.9609, 0.7264, 0.7413], ["O", 0.343, 0.2164, 0.1431], ["O", 0.0533, 0.9035, 0.0886], ["Ta", 0.1197, 0.0538, 0.6424], ["O", 0.3096, 0.9949, 0.1791], ["O", 0.0323, 0.3467, 0.1742], ["O", 0.9087, 0.7312, 0.2554], ["O", 0.2763, 0.9049, 0.9681], ["O", 0.1614, 0.1298, 0.9917], ["Zr", 0.0065, 0.4828, 0.6006], ["Zr", 0.203, 0.8247, 0.1235], ["Zr", 0.8525, 0.8412, 0.6718], ["Zr", 0.4685, 0.595, 0.0116], ["O", 0.6313, 0.6586, 0.9759], ["O", 0.387, 0.5648, 0.6088], ["Ta", 0.0409, 0.2044, 0.0862], ["O", 0.3045, 0.5233, 0.957], ["O", 0.0678, 0.5414, 0.2652], ["Ta", 0.3349, 0.3578, 0.0479], ["O", 0.7586, 0.9387, 0.2796], ["Ta", 0.6829, 0.882, 0.405], ["O", 0.3896, 0.3111, 0.5564], ["O", 0.0338, 0.1204, 0.7588], ["O", 0.5376, 0.6018, 0.1899], ["Ta", 0.6745, 0.1649, 0.3698], ["O", 0.6301, 0.5888, 0.6266], ["O", 0.0282, 0.3687, 0.753], ["Zr", 0.419, 0.2508, 0.7217], ["O", 0.9369, 0.0996, 0.1622], ["O", 0.7601, 0.5, 0.4444], ["O", 0.0177, 0.9091, 0.6198], ["O", 0.518, 0.0934, 0.0543], ["O", 0.8456, 0.161, 0.3802], ["O", 0.7771, 0.8079, 0.5196], ["Zr", 0.1196, 0.7542, 0.667], ["O", 0.2565, 0.7305, 0.7905], ["O", 0.9547, 0.514, 0.992], ["O", 0.388, 0.0424, 0.8336], ["Zr", 0.1064, 0.5099, 0.0788], ["Zr", 0.7954, 0.58, 0.029], ["Ta", 0.6761, 0.1165, 0.0489], ["O", 0.7246, 0.2126, 0.9194], ["O", 0.2417, 0.1633, 0.6912], ["O", 0.5537, 0.1309, 0.6907], ["O", 0.958, 0.2501, 0.9515], ["O", 0.3776, 0.7316, 0.109], ["O", 0.4726, 0.5982, 0.8182], ["Zr", 0.6878, 0.4111, 0.6058]]}, "structure_after_r2scan": {"lattice_angstrom": [[11.475, -0.052, 0.142], [-0.052, 11.435, 0.209], [0.142, 0.209, 11.146]], "sites_fractional": [["O", 0.0694, 0.112, 0.4893], ["Ta", 0.3466, 0.1148, 0.3057], ["Zr", 0.2957, 0.5489, 0.7699], ["Ta", 0.0346, 0.68, 0.3364], ["O", 0.3796, 0.7148, 0.3614], ["O", 0.1195, 0.1646, 0.2578], ["O", 0.144, 0.6778, 0.0708], ["Ta", 0.6658, 0.5516, 0.3202], ["Ta", 0.365, 0.8321, 0.4734], ["O", 0.4915, 0.8172, 0.8548], ["O", 0.8007, 0.0091, 0.6922], ["O", 0.2798, 0.2424, 0.3744], ["Ta", 0.5632, 0.7036, 0.7175], ["Zr", 0.3452, 0.0831, 0.0121], ["O", 0.8435, 0.4705, 0.6736], ["O", 0.773, 0.978, 0.0483], ["O", 0.4821, 0.4289, 0.05], ["O", 0.5125, 0.8841, 0.3552], ["Zr", 0.8562, 0.3504, 0.8339], ["O", 0.644, 0.0077, 0.8816], ["Zr", 0.8983, 0.8879, 0.1512], ["Ta", 0.6972, 0.1152, 0.7553], ["O", 0.9804, 0.9299, 0.3313], ["O", 0.5783, 0.85, 0.1131], ["O", 0.5492, 0.3657, 0.709], ["O", 0.7541, 0.5147, 0.1843], ["O", 0.2525, 0.4223, 0.1817], ["O", 0.0064, 0.6513, 0.5021], ["O", 0.1644, 0.3526, 0.9862], ["Ta", 0.4929, 0.757, 0.228], ["O", 0.1606, 0.778, 0.3002], ["O", 0.2238, 0.9321, 0.705], ["Zr", 0.1436, 0.3563, 0.3315], ["O", 0.528, 0.476, 0.3903], ["O", 0.7701, 0.265, 0.6981], ["O", 0.7551, 0.4608, 0.9086], ["O", 0.3655, 0.2497, 0.914], ["Ta", 0.3468, 0.8893, 0.8214], ["O", 0.6444, 0.715, 0.3388], ["O", 0.2503, 0.4761, 0.4137], ["O", 0.8233, 0.7669, 0.0227], ["O", 0.6616, 0.2904, 0.4643], ["Zr", 0.6712, 0.8397, 0.9584], ["O", 0.0389, 0.3816, 0.4764], ["O", 0.1393, 0.5793, 0.689], ["O", 0.6969, 0.1858, 0.1922], ["Ta", 0.9874, 0.0862, 0.3422], ["O", 0.6553, 0.0291, 0.472], ["O", 0.2289, 0.7723, 0.5369], ["Ta", 0.3887, 0.4569, 0.4867], ["O", 0.7007, 0.7856, 0.7664], ["O", 0.2731, 0.3784, 0.7567], ["Zr", 0.1434, 0.2603, 0.8257], ["O", 0.318, 0.989, 0.4329], ["O", 0.5035, 0.1416, 0.3289], ["O", 0.4735, 0.8053, 0.6064], ["O", 0.9566, 0.7296, 0.7484], ["O", 0.3445, 0.2141, 0.1451], ["O", 0.0555, 0.9017, 0.0845], ["Ta", 0.1194, 0.0588, 0.6427], ["O", 0.3098, 0.9938, 0.1833], ["O", 0.0308, 0.3464, 0.1773], ["O", 0.9067, 0.7275, 0.2495], ["O", 0.2831, 0.9095, 0.9718], ["O", 0.1649, 0.1327, 0.9904], ["Zr", 0.0064, 0.4894, 0.6044], ["Zr", 0.2025, 0.825, 0.1267], ["Zr", 0.8555, 0.8431, 0.6655], ["Zr", 0.4672, 0.5997, 0.0097], ["O", 0.6333, 0.6582, 0.967], ["O", 0.3841, 0.5651, 0.606], ["Ta", 0.0453, 0.2062, 0.0885], ["O", 0.3, 0.5247, 0.9624], ["O", 0.0703, 0.5385, 0.269], ["Ta", 0.3344, 0.3587, 0.0476], ["O", 0.7578, 0.9344, 0.2754], ["Ta", 0.6765, 0.88, 0.4034], ["O", 0.3924, 0.3099, 0.555], ["O", 0.0305, 0.1233, 0.7581], ["O", 0.5391, 0.6057, 0.1869], ["Ta", 0.6728, 0.1659, 0.3692], ["O", 0.6307, 0.5902, 0.6316], ["O", 0.0269, 0.3712, 0.7542], ["Zr", 0.4205, 0.2451, 0.7238], ["O", 0.9378, 0.0949, 0.1614], ["O", 0.7583, 0.506, 0.4429], ["O", 0.0222, 0.9119, 0.6228], ["O", 0.5189, 0.092, 0.0537], ["O", 0.842, 0.1517, 0.3808], ["O", 0.7737, 0.8085, 0.5173], ["Zr", 0.1208, 0.7624, 0.6848], ["O", 0.2621, 0.7344, 0.7991], ["O", 0.9612, 0.5237, 0.9958], ["O", 0.3921, 0.048, 0.8275], ["Zr", 0.1093, 0.5095, 0.0804], ["Zr", 0.8004, 0.5825, 0.0212], ["Ta", 0.6771, 0.1118, 0.0453], ["O", 0.729, 0.2088, 0.9113], ["O", 0.2393, 0.1679, 0.6904], ["O", 0.558, 0.1328, 0.6815], ["O", 0.9609, 0.2513, 0.9525], ["O", 0.3762, 0.7314, 0.1101], ["O", 0.469, 0.599, 0.818], ["Zr", 0.6886, 0.4132, 0.6035]]}, "run_times": ["r²SCAN and HSE06 on the channel's crystal in our DFT code (8 atoms): 44 s on 16 vCPUs (Intel Xeon).", "melt, quench and vibrations of the glass with PET-MAD, 6 runs (104 atoms): 978 to 2,252 s each on 4 vCPUs (AMD EPYC, Intel Xeon).", "r²SCAN relaxation of the glass in our DFT code, 6 runs (104 atoms): 138 to 628 s each on 16 vCPUs (AMD EPYC, Intel Xeon).", "levels of the glass in our DFT code, once with HSE06 and twice with dielectric-dependent PBE0, 6 runs (104 atoms): 210 to 450 s each on 16 vCPUs (AMD EPYC).", "melt and quench of the insulator on the channel with PET-MAD, 10 runs (221 atoms): 665 to 1,558 s each on 16 vCPUs (AMD EPYC, Intel Xeon).", "r²SCAN relaxation of the stack in our DFT code, 10 runs (221 atoms): 251 to 601 s each on 16 vCPUs (AMD EPYC, Intel Xeon)."]}